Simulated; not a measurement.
{"formula": "CsYZnO3", "space_group": "Cmcm", "property": "orbital make-up of the electronic states", "method": {"name": "r²SCAN, with Löwdin's projections of the states", "program": "our DFT code", "known_error": "In our tests on 61 crystals, our DFT code and VASP agreed within 0.05 eV on a centre and 1 point on a share nine times in ten, but another choice of orbitals often changes a share by 10 to 60% of itself, and typically moves a centre by 0.1 eV, or by 0.3 for an early metal's d and 0.7 for a metal's p."}, "notes": ["Our DFT code projects the states on free atoms' orbitals, made orthogonal by Löwdin's method, and our own script averages over energy, so counts and shares are approximate.", "A shell's centre is the mean energy of the middle 80% of its filled states, over all its element's atoms, and its marks are the means around their 10% and 90% points. Its count includes its share of the bonds, so a formally empty shell has one too.", "What a shell has below the lowest energy that is counted, as in the 2s bands of N, O and F, is left out, so its count can be short.", "In our tests against measurement (in arXiv:1505.05245 and arXiv:2007.11150), r²SCAN put the d states of Zn and Cd 1.6 to 3.2 eV too high.", "Energies are from the valence-band top, and states are counted down to −12 eV, or −17 for Cs 5p and Zn 3d. A shell may have gaps between its marks, so its centre is a mean and needn't be a level. Weight in a distant band can pull a mark far out, and the centre too.", "The shares of the highest filled and the lowest empty state are means over any states that are degenerate with them. Those within 0.3 eV can differ, since a flatter band nearby can outweigh that state.", "The empty d shell of Cs isn't projected on, so the other atoms' shares take in part of that weight.", "The d shell of Y is wide enough to take in part of the neighbours' states, so its weight in the filled states can be too high.", "These states are calculated without spin–orbit coupling, which would split Cs 5p.", "The remaining notes are on the crystal's structure and ground state.", "The gap in r²SCAN is typically 20 to 30% too narrow, by our tests."], "caution": "Some of these results are doubtful; see the notes after them.", "structure": {"cell": {"a": 3.563, "b": 13.382, "c": 9.116}, "sites": [["Cs", "4c", 0, 0.2754, 0.25], ["Y", "4a", 0, 0, 0], ["Zn", "4c", 0, 0.5529, 0.25], ["O", "4c", 0, 0.9709, 0.25], ["O", "8f", 0, 0.3975, 0.5546]], "relaxed_in": "r²SCAN", "starting_structure": "a calculated one, made by putting other elements into a structure from the Materials Project or the Crystallography Open Database and relaxing it with the learned potential PET-OMat"}, "values": {"filled_shells": {"Cs 5p": {"electrons_per_atom": 5.9, "centre_eV": -7.37, "lower_mark_eV": -8.2, "upper_mark_eV": -6.5}, "Y 4d": {"electrons_per_atom": 1.3, "centre_eV": -2.33, "lower_mark_eV": -4.9, "upper_mark_eV": -1.1}, "Zn 3d": {"electrons_per_atom": 9.9, "centre_eV": -4.98, "lower_mark_eV": -5.3, "upper_mark_eV": -3.0}, "O 2p": {"electrons_per_atom": 5.2, "centre_eV": -1.53, "lower_mark_eV": -3.9, "upper_mark_eV": -0.2}}, "shares_within_0.3_eV_of_the_valence_band_top_percent": {"O 2p": 86, "Zn 3d": 10, "Y 4d": 1, "the rest": 4}, "shares_within_0.3_eV_of_the_conduction_band_bottom_percent": {"O 2p": 7, "Y 4d": 2, "Zn 3d": 1, "the rest": 90}, "shares_of_the_highest_filled_state_percent": {"O 2p": 87, "Zn 3d": 9, "the rest": 4}, "shares_of_the_lowest_empty_state_percent": {"O 2p": 5, "Y 4d": 2, "Zn 3d": 1, "the rest": 92}}, "ground_state": {"method": "r²SCAN", "program": "our DFT code", "energy_above_hull_meV_per_atom": 22, "magnetic_order": "none"}, "notes_on_the_results": {"notes": ["The highest energy at which Cs 5p holds most of the states is −6.37 eV, and the next band begins 1.00 eV above that.", "The rest of the states lies in shells that aren't named, such as most elements' outer s, or in no orbital, as between the atoms. At the conduction-band bottom it is so large that the named shells are a poor description. Most metals' empty p shells aren't projected on, so their neighbours' counts and shares take in part of that weight."]}, "run_times": {"this_property": ["Our DFT code, r²SCAN single point with density of states (12 atoms, 147 k-points, 1,536-point k-mesh for the density of states): 45 s on 16 vCPUs (Intel Xeon)."]}}